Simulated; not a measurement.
{"property": "cleavage", "host": "Hf", "host_structure": "hcp", "plane": "(1 0 -1 1)", "series": ["The cleavage of hcp Hf", "The cleavage of hcp crystals on (1 0 -1 1)"], "definition": "The work of separation is the energy to part the crystal at a cut, per unit area, and so is the sum of the two new faces' energies. The rigid one moves the two sides apart with no atom relaxed, and the traction is its slope with the opening. The cut is the one with the lowest relaxed work that was found in the plane's own cell, and the lowest work also counts any wider cell that was searched. Griffith's toughness is the stress intensity at which a sharp mode-I crack on this plane releases the lowest work, by anisotropic elasticity in plane strain. It is given as a range over the directions of the crack's front. It leaves out lattice trapping and plastic flow, so a ductile metal's real toughness is far higher. The z axis is the plane's normal, so a slab's upper face is (1 0 -1 1).", "method": "r²SCAN in VASP 6.6.1 (a patched build), on 14 atoms that are 17.0 Å thick, in a cell of 3.19 × 5.96 Å at 74°, with about 12.5 Å of vacuum once they're apart. The learned potential PET-MAD ranked 3 cuts of the plane's own cell, and searched the lowest for other forms, in 66 relaxations from shakes and bursts of heat. It searched 2 doubled cells and the 2×2 one likewise, for reconstructions and stepped cuts, in 397 more. r²SCAN then relaxed the starts that are listed, and every value and structure here is DFT's. No atom was added or removed, and a reconstruction of a longer period would be missed. Proposed forms in which a layer peels off, or a whole dense plane of a clean face slides onto other sites, were left out, since in a metastable crystal they begin another phase. The slab's middle, with 2 of its atoms, was held as in the crystal. The rest was relaxed on 63 k-points, and the energy is on 175 k-points, with Methfessel–Paxton smearing of 0.16 eV and, where its faces differ, a dipole correction. A relaxation had that only if the slab has a gap and its two vacuum levels differ by over 1 eV. The closed cell has the same points in the plane, and its cut was opened by lengthening its third vector, with fewer points along that as it opens, which can move the curve's tail by up to 3% of the work. All values are from plane waves to 600 eV and the PAW dataset Hf_sv_GW. Stresses were corrected for the basis's Pulay stress. Moments, parallel on each face, were tried on any d elements among the atoms that lose bonds. A magnetic state is given if it's over 4 meV lower, so where moments are just setting in, a traction can be too high by a few per cent of the peak. PBEsol, RPBE and r²SCAN+rVV10 repeated the key energies, and the traction at r²SCAN's peak, as single points on its structures, strained to their own lattices, but for r²SCAN+rVV10, which is on r²SCAN's. The other functionals had the starting moments of r²SCAN's magnetic states, and tried no others. Bader's charges are from critic2. Neighbours are listed out to 3.81 Å, or to 1.22 times the nearest one's distance if that is more, and gaps are those on the k-mesh. There is no spin–orbit coupling, zero-point motion or temperature.", "known_errors": "The main method missed its check against published measurements, most of them taken from abstracts or at second hand: Griffith's toughness was off by 64% (1.3 MPa√m) at the median of 12 measured planes of metallic crystals, and too low in 9, as plastic flow adds to the real one, and the order was right in 60% of the pairs whose measurements differ by over 30%. The plane of lowest toughness was one that is seen to cleave most readily in 36 of 47 crystals. In a sample of planes, a finer k-mesh or a thicker slab moved the work by under 1%, but by 3% where a face reconstructs deeply. Single points in a second code, our DFT code, on the same structures gave most works within 2%, and all within about 4%. With dispersion a slab still attracts its images: twice the vacuum raised such functionals' works by up to 0.013 J/m², which is 3% of a layered crystal's. A harder search of the wider cells was then added wherever a wider form competes, except in metallic elements, but such a plane may have a still lower one. The traction is that of the cut of the lowest rigid work, and on the learned potential another cut's peak is over 10% lower in 4% of planes.", "doubts": ["Some of these results are doubtful; see the notes after them."], "rigid_work_of_separation_J_per_m2": {"r2SCAN": 4.06, "PBEsol": 4.04, "RPBE": 3.46, "r2SCAN+rVV10": 4.48}, "relaxed_work_of_separation_J_per_m2": {"r2SCAN": 3.94, "PBEsol": 3.91, "RPBE": 3.34, "r2SCAN+rVV10": 4.36}, "agreement_on_the_lowest_work": "The methods span 1.02 J/m², or 26% of their mean size.", "peak_traction_GPa": {"r2SCAN": 18.3, "PBEsol": 17.2, "RPBE": 15.5, "r2SCAN+rVV10": 19.3}, "agreement_on_the_traction": "The methods span 3.8 GPa, or 22% of their mean size.", "opening_at_the_peak_r2SCAN_ang": 0.6, "Griffith_toughness_r2SCAN_MPa_sqrt_m": [0.82, 0.83], "stiffness_along_the_normal_r2SCAN_GPa": 196, "cut": {"bonds_broken_in_the_cell": "3 Hf–Hf of 3.12 Å, 4 Hf–Hf of 3.19 Å", "outermost_atoms": "1 Hf on both faces", "gap_between_its_atomic_planes_ang": 2.02, "bonds_broken_per_nm2": 38.1, "rigid_work_per_broken_bond_r2SCAN_eV": 0.66}, "perfect_crystal_r2SCAN": {"space_group": "P6_3/mmc (194)", "conventional_cell_to_which_the_indices_refer": {"a_ang": 3.194, "c_ang": 5.037, "gamma": 120.0}, "atoms": [{"element": "Hf", "neighbours_ang": "6 Hf at 3.121, 6 Hf at 3.194", "bader_charge_e": 0.0}]}, "rigid_opening_r2SCAN": {"columns": ["opening_ang", "energy_J_per_m2", "traction_GPa", "largest_moment_muB"], "rows": ["0 | 0.0 | 0.0 | –", "0.15 | 0.075 | 9.38 | –", "0.3 | 0.264 | 15.2 | –", "0.45 | 0.517 | 17.8 | –", "0.6 | 0.79 | 18.3 | –", "0.8 | 1.148 | 18.2 | 0.24", "1.05 | 1.599 | 17.8 | 0.24", "1.4 | 2.188 | 15.5 | –", "1.9 | 2.862 | 11.5 | –", "2.6 | 3.486 | 6.58 | –", "3.6 | 3.894 | 2.31 | 0.14", "apart | 4.056 | – | 0.24"]}, "starts_on_the_coarser_mesh_r2SCAN": [{"start": "the rigid cut", "work_J_per_m2": 3.96}, {"start": "the rigid cut", "cut": {"bonds_broken_in_the_cell": "5 Hf–Hf of 3.12 Å, 4 Hf–Hf of 3.19 Å", "outermost_atoms": "1 Hf on both faces", "gap_between_its_atomic_planes_ang": 0.4}, "work_J_per_m2": 5.14}, {"start": "a trial of moments", "work_J_per_m2": 3.94, "ended": "as the one given"}, {"start": "a shake of the best", "work_J_per_m2": 3.94}], "relaxed_slab_r2SCAN": {"work_function_eV": 4.13, "moment_muB_per_cell": 1.54, "outermost_atoms_of_either_face": [{"element": "Hf", "depth_ang": 0.0, "moved_outwards_ang": -0.09, "moved_sideways_ang": 0.02, "neighbours_ang": "1 Hf at 3.040, 2 Hf at 3.066, 2 Hf at 3.087, 1 Hf at 3.182, 2 Hf at 3.194", "bader_charge_e": -0.36, "moment_muB": 0.19}, {"element": "Hf", "depth_ang": 0.39, "moved_outwards_ang": -0.08, "moved_sideways_ang": 0.08, "neighbours_ang": "2 Hf at 3.066, 2 Hf at 3.087, 2 Hf at 3.125, 1 Hf at 3.182, 2 Hf at 3.194", "bader_charge_e": 0.06, "moment_muB": 0.17}, {"element": "Hf", "depth_ang": 2.31, "moved_outwards_ang": 0.02, "moved_sideways_ang": 0.03, "neighbours_ang": "2 Hf at 3.087, 2 Hf at 3.108, 3 Hf at 3.123, 1 Hf at 3.139, 2 Hf at 3.194, 2 Hf at 3.231", "bader_charge_e": 0.27, "moment_muB": 0.01}], "structure": {"cell_ang": [[3.194, 0.0, 0.0], [1.597, 5.746, 0.0], [0.0, 0.0, 27.5]], "atoms_ang": ["Hf 0.000 -2.407 6.342", "Hf 0.000 0.751 6.729", "Hf 1.597 -1.125 8.652", "Hf 1.597 1.987 9.064", "Hf 3.194 0.246 11.103", "Hf 3.194 3.341 11.497", "Hf 4.791 1.571 13.524", "Hf 4.791 4.666 13.928", "Hf 6.388 2.896 15.955", "Hf 6.388 5.991 16.349", "Hf 7.985 4.250 18.387", "Hf 7.985 7.362 18.800", "Hf 9.582 5.486 20.722", "Hf 9.582 8.645 21.110"]}}, "notes_on_the_results": {"doubts": ["From either of two starts, a single point for PBEsol's value kept under half the moments of the state that it repeats, so it may be another magnetic state's.", "From either of two starts, a single point for RPBE's value kept under half the moments of the state that it repeats, so it may be another magnetic state's.", "r²SCAN gave the host's atoms at the faces moments of up to 0.24 μB, though the crystal isn't a magnet. It tends to overstate metals' magnetism."]}, "run_times": ["r²SCAN relaxation of the crystal, in VASP (2 atoms): 469 s on 16 vCPUs (AMD EPYC).", "a search of cuts and their faces on the learned potential PET-MAD (14 atoms): 140 s on 16 vCPUs (AMD EPYC).", "r²SCAN relaxation of a slab, in VASP, 3 runs (14 atoms): 1,319 to 2,520 s each on 16 vCPUs (AMD EPYC, Intel Xeon).", "r²SCAN relaxation of a slab, from a shake, in VASP (14 atoms): 4,818 s on 16 vCPUs (AMD EPYC).", "r²SCAN single point of a slab, in VASP, 4 runs (14 atoms): 743 to 5,746 s each on 16 vCPUs (AMD EPYC).", "r²SCAN single point of the closed cell, in VASP (14 atoms): 787 s on 16 vCPUs (AMD EPYC).", "r²SCAN single point of a partly opened cut, in VASP, 10 runs (14 atoms): 1,019 to 13,862 s each on 16 vCPUs (AMD EPYC, Intel Xeon).", "PBEsol relaxation of the crystal, in VASP (2 atoms): 74 s on 16 vCPUs (AMD EPYC).", "PBEsol single point of the closed cell, in VASP (14 atoms): 453 s on 16 vCPUs (AMD EPYC).", "PBEsol single point of a slab, in VASP, 4 runs (14 atoms): 1,406 to 2,435 s each on 16 vCPUs (AMD EPYC, Intel Xeon).", "PBEsol single point of a partly opened cut, in VASP (14 atoms): 1,079 s on 16 vCPUs (AMD EPYC).", "RPBE relaxation of the crystal, in VASP (2 atoms): 74 s on 16 vCPUs (AMD EPYC).", "RPBE single point of the closed cell, in VASP (14 atoms): 413 s on 16 vCPUs (AMD EPYC).", "RPBE single point of a slab, in VASP, 4 runs (14 atoms): 1,261 to 2,658 s each on 16 vCPUs (AMD EPYC, Intel Xeon).", "RPBE single point of a partly opened cut, in VASP (14 atoms): 876 s on 16 vCPUs (Intel Xeon).", "r²SCAN+rVV10 single point of the closed cell, in VASP (14 atoms): 533 s on 16 vCPUs (Intel Xeon).", "r²SCAN+rVV10 single point of a slab, in VASP, 2 runs (14 atoms): 2,560 to 3,602 s each on 16 vCPUs (AMD EPYC, Intel Xeon).", "r²SCAN+rVV10 single point of a partly opened cut, in VASP (14 atoms): 1,940 s on 16 vCPUs (AMD EPYC).", "a search of faces in a wider cell on the learned potential PET-MAD, 3 runs (28 to 56 atoms): 221 to 808 s each on 16 vCPUs (AMD EPYC).", "r²SCAN phonons and stiffness of the unstrained crystal, in VASP (36 atoms): 7,077 s on 32 vCPUs (AMD EPYC)."]}